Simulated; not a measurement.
{"material": "C2/c Ta₂O₅(100) on monolayer WS₂", "what": "A dielectric film's permittivity, and the inverse capacitance of its ideal interface, calculated in r²SCAN+rVV10", "check_against_measurements": "The interface capacitance from this method failed its check against measurements, so it is only an ideal, abrupt interface's and shouldn't be taken for a real device's. On six measured capacitors it did worse than guessing, being about 60 m²/F too low for two of amorphous Al₂O₃, for which sapphire stood in, and from 7 too low to 9 too high for the others. The permittivities were far better than guessing, but also missed the bars that were set beforehand: the static one through a few crystals with soft modes, and the electronic one narrowly.", "cell": {"method": "Both lattices are from r²SCAN+rVV10 in VASP, and the channel is strained to fit the film. This is the pair's smallest fit, whose faces needn't be those that would grow. The learned potential PET-MAD, with D3's dispersion, relaxed 32 placings and chose the endings and how the two lie, on a thicker channel that was then cut to one layer. r²SCAN+rVV10 in our DFT code then relaxed the stack to 0.01 eV/Å, within any symmetry that it nearly had, and with the channel's furthest plane of atoms held where that potential left it. The DFT runs have no spin. It wasn't searched for unstable modes, and nothing tests whether the two would react.", "film": {"bulk_lattice_lengths_A": [12.798, 4.838, 5.511], "atoms": 112, "thickness_between_outer_atoms_A": 23.8, "plane_at_the_interface_before_relaxing": "4 O"}, "channel": {"bulk_lattice_lengths_A": [3.167, 3.167, 12.419], "atoms": 18, "thickness_between_outer_atoms_A": 3.1, "plane_at_the_interface_before_relaxing": "6 S", "strain_in_the_plane": "+1.8% and +0.4%"}, "shortest_distance_across": "3.02 Å, from the channel's S to the film's O"}, "warnings": ["This is the B form of Ta₂O₅, which is made under pressure, and not the form of usual films.", "The film meets the channel with a bare cut of its crystal, whose atoms lack neighbours. A real, passivated face may lie further off, and each Å of vacuum adds 11.3 m²/F."], "definitions": "The permittivity is along the film's normal. For a film of thickness t, 1/C per area is t/(ε ε₀) plus this one interface's inverse capacitance, and a capacitor's other interface adds its own. t counts from where the film would begin if all its atoms had the density of its middle, and each Å by which that plane is moved into the film adds 11.29/ε m²/F. A negative value only means that the film acts thinner than t. The added oxide thickness is the same quantity in Å of SiO₂. The channel's quantum capacitance is left out, and is a further term in series, which can be far larger. Here t counts from 2.10 Å above the channel's highest atom. Our DFT code's own output counts t from the input's dielectric_boundary, midway between the two sides, so it prints another value.", "with_relaxed_ions": {"method": "r²SCAN+rVV10, on 6×3 k-points with 0.026 eV of Fermi–Dirac smearing. A charged sheet over the film draws in 3×10¹² holes per cm², and the values come from a straight line through the potential's change in the film. The ions relax in its field, at 0 K, with the film free along its normal and in shear but clamped in its plane. Constant forces cancel those that the first relaxation left. Electrons were tried first, with frozen ions, and gave no value.", "program": "Our DFT code (PAW, 500 eV)", "known_error": "The permittivity was a median of 4% from measurements at room temperature, on 39 crystals, but four of the five measured above 30 came out 18 to 110% too high. The inverse capacitance failed its check, and in trials on about 40 stacks a thicker film, a tighter relaxation or an electrode's finer k-mesh moved it by up to 0.8 m²/F, but for one that then fell into another structure.", "warnings": ["Some of these results are doubtful; see the notes after them."], "errors_from_the_lines_bend_and_any_leak_alone": {"permittivity": 3.0, "inverse_capacitance_m2_per_F": 0.6}, "static_permittivity": 28.1, "inverse_interface_capacitance_m2_per_F": 9.0, "added_oxide_thickness_A": 3.1, "notes_on_the_results": {"warnings": ["The gate stack's results may be inaccurate because the permittivity varies by 11.8% near the middle of the film. Use a thicker film of one material."]}}, "with_frozen_ions": {"method": "r²SCAN+rVV10, on 6×3 k-points with 0.026 eV of Fermi–Dirac smearing. A charged sheet over the film draws in 3×10¹² holes per cm², and the values come from a straight line through the potential's change in the film. The ions are frozen. Electrons were tried first, with frozen ions, and gave no value.", "program": "Our DFT code (PAW, 500 eV)", "known_error": "The permittivity was 5% too high on average, against 36 measured crystals. This inverse capacitance wasn't compared with measurements. A k-mesh twice as fine moved it by up to 0.3 m²/F on ten electrodes. VASP repeated it within 0.5 on five of the six stacks that had a value in both codes.", "errors_from_the_lines_bend_and_any_leak_alone": {"permittivity": 0.05, "inverse_capacitance_m2_per_F": 0.3}, "electronic_permittivity": 5.12, "inverse_interface_capacitance_m2_per_F": 9.1, "added_oxide_thickness_A": 3.2}, "bulk_crystal": {"method": "The dielectric response of the film's bulk crystal in r²SCAN+rVV10, along the film's normal, at 0 K and in a fixed cell", "program": "our DFT code", "known_error": "Against measurements, the electronic value was 5% too high on average (41 crystals). The static one was a median of 5% off (43), but up to 60% too high where a mode is soft, and over three times too high in rutile.", "pressure_at_this_lattice_GPa": 0.1, "static_permittivity": 28.0, "electronic_permittivity": 5.12}, "structure": {"about": "As relaxed above. The first 112 atoms are the film's.", "cell_in_the_plane_A": [[0.0, 5.511], [-9.676, 0.0]], "symbols": "O O Ta Ta O O O O O O Ta Ta O O O O Ta Ta O O O O O O Ta Ta O O O O Ta Ta O O O O O O Ta Ta O O O O Ta Ta O O O O O O Ta Ta O O O O Ta Ta O O O O O O Ta Ta O O O O Ta Ta O O O O O O Ta Ta O O O O Ta Ta O O O O O O Ta Ta O O O O Ta Ta O O O O O O Ta Ta O O S W S S W S S W S S W S S W S S W S", "positions_A": "-2.27 3.60 35.52; -2.57 0.84 35.52; -1.34 2.08 34.72; -3.49 4.84 34.72; -0.13 0.57 34.68; -4.70 3.33 34.68; -2.90 4.94 32.93; -1.93 2.18 32.93; -4.56 1.30 31.58; -0.28 4.05 31.58; -3.61 5.28 31.19; -1.22 2.52 31.19; -2.77 3.48 30.38; -2.07 0.73 30.38; -4.49 5.18 29.27; -0.35 2.42 29.27; -3.65 3.37 28.46; -1.19 0.62 28.46; -2.69 1.85 28.07; -2.14 4.60 28.07; -0.47 0.99 26.73; -4.36 3.74 26.73; -2.14 2.88 25.38; -2.69 0.13 25.38; -1.19 1.36 25.00; -3.65 4.11 25.00; -0.35 5.07 24.18; -4.48 2.31 24.18; -2.07 1.25 23.07; -2.77 4.01 23.07; -1.23 4.96 22.26; -3.60 2.20 22.26; -0.28 3.43 21.88; -4.56 0.68 21.88; -2.89 2.58 20.53; -1.95 5.33 20.53; -4.56 4.47 19.18; -0.28 1.72 19.18; -3.61 2.95 18.80; -1.23 0.19 18.80; -2.76 1.15 17.98; -2.07 3.90 17.98; -4.48 2.84 16.87; -0.35 0.08 16.87; -3.64 1.04 16.06; -1.19 3.80 16.06; -2.70 5.02 15.67; -2.13 2.26 15.67; -0.49 4.15 14.32; -4.34 1.39 14.33; -2.25 0.28 12.55; -2.58 3.03 12.60; -1.09 4.26 12.53; -3.75 1.50 12.54; -0.17 2.73 11.75; -4.65 5.46 11.77; -7.10 3.60 35.52; -7.40 0.84 35.52; -6.18 2.08 34.72; -8.33 4.84 34.72; -4.97 0.57 34.68; -9.53 3.33 34.68; -7.74 4.94 32.93; -6.77 2.18 32.93; -9.39 1.30 31.58; -5.11 4.05 31.58; -8.45 5.28 31.19; -6.06 2.52 31.19; -7.60 3.48 30.38; -6.90 0.73 30.38; -9.32 5.18 29.27; -5.18 2.42 29.27; -8.48 3.37 28.46; -6.02 0.62 28.46; -7.53 1.85 28.07; -6.98 4.60 28.07; -5.31 0.99 26.73; -9.20 3.74 26.73; -6.97 2.88 25.38; -7.53 0.13 25.38; -6.02 1.36 25.00; -8.48 4.11 25.00; -5.19 5.07 24.18; -9.32 2.31 24.18; -6.90 1.25 23.07; -7.60 4.01 23.07; -6.07 4.96 22.26; -8.44 2.20 22.26; -5.11 3.43 21.88; -9.39 0.68 21.88; -7.72 2.57 20.53; -6.78 5.33 20.53; -9.39 4.47 19.18; -5.11 1.72 19.18; -8.44 2.95 18.80; -6.06 0.19 18.80; -7.60 1.15 17.98; -6.91 3.90 17.98; -9.32 2.84 16.87; -5.19 0.08 16.87; -8.48 1.04 16.06; -6.03 3.80 16.06; -7.54 5.02 15.67; -6.97 2.26 15.67; -5.33 4.14 14.33; -9.18 1.40 14.32; -7.09 0.28 12.60; -7.42 3.04 12.55; -5.92 4.25 12.54; -8.58 1.50 12.53; -5.02 2.71 11.77; -9.50 5.49 11.75; -7.25 1.43 6.01; -8.87 0.51 7.56; -7.27 1.43 9.13; -0.80 1.43 6.00; -2.41 0.51 7.55; -0.81 1.43 9.10; -8.87 4.19 6.00; -0.80 3.27 7.56; -8.86 4.18 9.10; -4.03 1.44 6.02; -5.64 0.52 7.58; -4.01 1.43 9.11; -2.42 4.18 6.01; -4.03 3.28 7.58; -2.40 4.19 9.13; -5.64 4.19 6.02; -7.26 3.27 7.55; -5.66 4.19 9.11"}, "run_times": ["structure search with the learned potential PET-MAD and D3 (148 atoms): 233 s on 16 vCPUs (Intel Xeon).", "r²SCAN+rVV10 relaxation of the stack in our DFT code (130 atoms): 506 s on 16 vCPUs (AMD EPYC).", "r²SCAN+rVV10 gating of the stack with frozen ions in our DFT code, 2 runs (130 atoms): 614 to 646 s each on 16 vCPUs (AMD EPYC).", "r²SCAN+rVV10 gating of the stack with relaxed ions in our DFT code (130 atoms): 4,406 s on 32 vCPUs (AMD EPYC).", "r²SCAN+rVV10 dielectric response of the bulk crystal in our DFT code (14 atoms): 169 s on 16 vCPUs (AMD EPYC)."]}